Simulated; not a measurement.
{"material": "amorphous Ti₅₆Hf₄₄ oxide", "family": "amorphous high-κ oxides", "design": {"base": "Ti", "second": "Hf", "second_percent": 44, "third": null, "third_percent": 0, "fourth": null, "fourth_percent": 0, "nitrogen": 0}, "nominal_atomic_percent": {"Hf": 14.67, "O": 66.67, "Ti": 18.67}, "method": "One cell of this glass, which learned potentials quenched from the melt and DFT then relaxed. One cell's values scatter about the glass's. Springs kept the hot anions from pairing. So fast a quench leaves more disorder than a real glass has, and the composition may really crystallise or unmix. VASP then calculated the cells in r²SCAN+rVV10 at one k-point, without spin. A cell counts as relaxed if no force is over 0.15 eV/Å. A learned potential proposes how the ions follow a strain or a field, and directions in which it slides are pinned. That can leave one cell's modulus a fifth too high. The moduli are Voigt's averages, an upper bound. Neighbours are counted within 1.32 times the cation's usual distance to its three nearest anions, and their means are over the cations. The mean bond length averages each kind of bond's median. The formation energy is from the elements' crystals and molecules, whose runs had their own cutoff and k-meshes, with no correction. The electrons' responses are plain r²SCAN's. The spectrum is of independent electrons on a finer mesh, with the empty bands raised by HSE06's shift. Tauc's line is fitted where α is 30,000 to 200,000 per cm, and no gap is given where it ends well below the cells' lowest transitions. The index is at 633 nm, from ε∞ in a finite field, with that spectrum's dispersion.", "check_against_measurements": {"summary": "Against measurements on dense films and bulk glasses of oxides and oxynitrides, this method's mean error, and its root-mean-square error in a change, were: density 1% low and 5% (45 cases); Young's modulus 18% low and 21% (29 cases); index 1% high and 3% (34 cases); dielectric constant κ 3% low and 37% (76 cases); Tauc gap 13% low and 23% (31 cases, and 1 with no value). Over amorphous materials of all sorts, they were 1% high and 2% for 50 bond lengths, and 1% high and 13% for 53 coordination numbers. No formation energy or thermal conductivity was compared.", "properties": {"density": {"bar": "met", "least_change_taken_as_resolved": "12%"}, "Young's modulus": {"bar": "missed, with an error in a change of 21% (23% among films), against a bar of 11% and 64% for predicting no change", "least_change_taken_as_resolved": "26%"}, "refractive index": {"bar": "missed, with an error in a change of 4.1% among films, against a bar of 3.5% and 19% for predicting no change", "least_change_taken_as_resolved": "7%"}, "dielectric constant κ": {"bar": "missed, with an error in a change of 37% (45% among films), against a bar of 15% and 90% for predicting no change", "least_change_taken_as_resolved": "57%"}, "Tauc gap": {"bar": "missed, with an error in a change of 23%, against a bar of 9% and 39% for predicting no change", "least_change_taken_as_resolved": "26%"}, "mean bond length": {"bar": "missed, with an error in a change of 2.7% among films, against a bar of 2% and 22% for predicting no change", "least_change_taken_as_resolved": "4%"}, "mean coordination number": {"bar": "missed, with an error in a change of 13% (15% among films), against a bar of 10% and 69% for predicting no change", "least_change_taken_as_resolved": "17%"}}}, "atoms_in_the_cell": {"Hf": 15, "O": 68, "Ti": 19}, "density_g_per_cm3": 6.292, "youngs_modulus_gpa": 134.401, "mean_coordination": 5.912, "mean_bond_length_angstrom": 2.016, "formation_energy_ev_per_atom": -3.493, "static_dielectric_constant": 21.166, "refractive_index": 2.225, "tauc_gap_ev": 4.22, "bulk_modulus_gpa": 115.264, "shear_modulus_gpa": 51.468, "electronic_dielectric_constant": 4.726, "hse06_gap_between_levels_at_gamma_ev": 4.264, "failures": [], "structure_from_the_learned_potential": {"cubic_cell_side_angstrom": 10.736, "positions_angstrom": {"Hf": [[1.331, 4.864, 0.016], [0.243, 3.193, 8.169], [5.698, 0.154, 6.068], [8.747, 4.569, 10.385], [6.88, 3.042, 5.453], [1.994, 6.823, 5.623], [6.972, 2.113, 1.318], [3.071, 2.203, 1.987], [3.051, 1.481, 7.24], [3.841, 3.895, 5.314], [5.918, 2.496, 8.894], [2.834, 7.82, 10.112], [5.878, 9.988, 9.404], [3.696, 5.185, 8.329], [0.828, 3.434, 4.391]], "O": [[10.066, 4.464, 3.191], [2.42, 0.639, 0.727], [7.05, 2.921, 7.386], [3.537, 10.529, 6.025], [6.052, 8.936, 0.626], [7.546, 0.948, 5.591], [1.712, 4.559, 8.759], [1.055, 6.809, 9.994], [4.113, 3.292, 7.43], [6.062, 0.537, 2.207], [4.687, 5.856, 2.063], [2.073, 2.468, 5.843], [8.764, 8.422, 0.876], [7.281, 2.881, 3.449], [2.819, 5.193, 6.464], [2.592, 3.477, 0.683], [10.532, 3.577, 10.194], [3.653, 8.112, 5.849], [9.816, 7.365, 3.733], [0.304, 7.905, 1.694], [9.377, 9.74, 6.683], [9.23, 4.454, 8.247], [3.534, 5.902, 10.377], [9.971, 1.389, 7.331], [2.889, 3.386, 3.63], [2.076, 10.52, 8.104], [2.839, 7.239, 8.088], [5.034, 2.065, 5.402], [0.993, 2.14, 2.662], [10.054, 8.738, 8.921], [5.675, 4.639, 5.032], [1.447, 9.328, 10.489], [1.853, 2.023, 8.81], [5.101, 3.144, 1.501], [1.23, 8.612, 6.593], [2.166, 8.068, 3.794], [4.783, 8.075, 3.268], [5.44, 6.196, 7.769], [10.018, 2.01, 4.57], [7.176, 5.977, 3.112], [6.574, 5.77, 0.162], [3.695, 5.971, 4.32], [1.878, 5.822, 1.862], [8.832, 1.339, 1.736], [8.095, 3.998, 1.457], [7.455, 2.994, 10.121], [1.133, 5.521, 4.298], [0.155, 10.255, 2.041], [6.902, 8.147, 9.152], [5.885, 1.036, 10.416], [10.236, 5.666, 0.93], [0.11, 6.47, 6.59], [6.393, 7.305, 5.409], [4.868, 4.012, 9.625], [3.13, 8.272, 1.335], [0.01, 3.959, 6.29], [10.467, 0.633, 9.858], [2.935, 10.548, 3.047], [8.802, 6.582, 9.933], [4.981, 0.822, 7.997], [7.738, 0.069, 8.82], [3.993, 9.201, 9.173], [5.387, 10.056, 4.339], [8.313, 4.56, 5.29], [8.492, 7.012, 7.093], [5.952, 9.276, 7.24], [7.676, 9.024, 3.021], [9.667, 10.336, 4.081]], "Ti": [[5.686, 6.394, 4.086], [10.241, 7.56, 10.689], [1.489, 0.398, 9.814], [10.138, 8.126, 7.205], [9.365, 5.269, 6.628], [9.424, 10.645, 8.498], [1.898, 9.694, 1.695], [6.575, 7.443, 7.242], [3.228, 6.805, 2.668], [5.013, 4.826, 0.601], [0.174, 6.173, 2.759], [3.636, 9.326, 4.351], [9.514, 8.838, 2.724], [8.198, 4.478, 3.216], [2.961, 8.995, 7.36], [10.184, 1.075, 2.808], [6.082, 9.542, 2.514], [7.259, 7.514, 0.042], [9.33, 0.614, 5.616]]}}, "structure_relaxed_by_dft": {"cubic_cell_side_angstrom": 10.725, "positions_angstrom": {"Hf": [[1.35, 4.865, 0.016], [0.272, 3.197, 8.142], [5.712, 0.159, 6.063], [8.781, 4.523, 10.353], [6.895, 3.037, 5.436], [1.997, 6.808, 5.63], [6.96, 2.108, 1.309], [3.099, 2.191, 2.001], [3.068, 1.48, 7.225], [3.85, 3.89, 5.309], [5.926, 2.496, 8.876], [2.822, 7.814, 10.095], [5.868, 9.979, 9.394], [3.697, 5.171, 8.321], [0.827, 3.433, 4.38]], "O": [[10.055, 4.446, 3.173], [2.433, 0.652, 0.733], [7.06, 2.943, 7.372], [3.54, 10.522, 6.017], [6.042, 8.942, 0.626], [7.551, 0.949, 5.585], [1.717, 4.557, 8.745], [1.044, 6.809, 9.987], [4.116, 3.288, 7.427], [6.019, 0.553, 2.214], [4.657, 5.808, 2.11], [2.061, 2.48, 5.855], [8.749, 8.389, 0.88], [7.288, 2.878, 3.43], [2.825, 5.182, 6.464], [2.633, 3.494, 0.699], [10.554, 3.547, 10.179], [3.646, 8.109, 5.847], [9.78, 7.344, 3.713], [0.309, 7.893, 1.684], [9.376, 9.728, 6.688], [9.252, 4.449, 8.237], [3.489, 5.884, 10.365], [9.99, 1.377, 7.319], [2.887, 3.381, 3.632], [2.092, 10.521, 8.103], [2.816, 7.227, 8.075], [5.035, 2.068, 5.409], [0.996, 2.129, 2.66], [10.031, 8.722, 8.927], [5.679, 4.628, 5.008], [1.477, 9.339, 10.474], [1.867, 2.03, 8.8], [5.091, 3.12, 1.524], [1.219, 8.614, 6.593], [2.159, 8.055, 3.808], [4.77, 8.066, 3.262], [5.438, 6.188, 7.769], [10.0, 2.012, 4.561], [7.169, 5.995, 3.101], [6.446, 5.813, 0.177], [3.689, 5.982, 4.347], [1.873, 5.82, 1.86], [8.823, 1.343, 1.73], [8.049, 4.023, 1.428], [7.467, 2.973, 10.101], [1.128, 5.518, 4.288], [0.155, 10.237, 2.041], [6.894, 8.142, 9.144], [5.879, 1.036, 10.408], [10.232, 5.646, 0.92], [0.104, 6.469, 6.571], [6.374, 7.307, 5.412], [4.867, 4.002, 9.621], [3.118, 8.255, 1.335], [0.003, 3.959, 6.263], [10.468, 0.626, 9.855], [2.936, 10.536, 3.041], [8.752, 6.535, 9.941], [4.993, 0.822, 7.985], [7.73, 0.082, 8.8], [4.004, 9.174, 9.151], [5.383, 10.038, 4.344], [8.303, 4.562, 5.275], [8.484, 7.0, 7.097], [5.97, 9.273, 7.23], [7.668, 9.059, 2.996], [9.673, 10.318, 4.082]], "Ti": [[5.679, 6.383, 4.085], [10.194, 7.518, 10.676], [1.511, 0.429, 9.81], [10.119, 8.111, 7.206], [9.354, 5.26, 6.61], [9.424, 10.637, 8.5], [1.888, 9.676, 1.678], [6.573, 7.442, 7.238], [3.221, 6.801, 2.68], [4.932, 4.798, 0.617], [0.173, 6.166, 2.748], [3.63, 9.335, 4.351], [9.506, 8.831, 2.715], [8.185, 4.483, 3.178], [2.941, 8.984, 7.346], [10.175, 1.081, 2.808], [6.057, 9.543, 2.513], [7.211, 7.493, 0.048], [9.338, 0.609, 5.61]]}}, "run_times": ["melt and quench on the learned potential PET-MAD-S 1.6 (with VASP's single points, to correct its pressure), 6 runs (102 atoms): 3,447 to 7,323 s each on 4 vCPUs (AMD EPYC, Intel Xeon).", "r²SCAN+rVV10 relaxation in VASP, 6 runs (102 atoms): 439 to 12,336 s each on 16 vCPUs (AMD EPYC).", "r²SCAN response to a field in VASP, 4 runs (102 atoms): 1,442 to 2,454 s each on 16 vCPUs (AMD EPYC).", "r²SCAN+rVV10 force constants in VASP, 4 runs (102 atoms): 673 to 1,512 s each on 16 vCPUs (AMD EPYC, Intel Xeon).", "r²SCAN+rVV10 elastic constants in VASP, 5 runs (102 atoms): 1,210 to 1,732 s each on 16 vCPUs (AMD EPYC, Intel Xeon).", "HSE06 levels in VASP, 4 runs (102 atoms): 211 to 341 s each on 16 vCPUs (AMD EPYC, Intel Xeon).", "r²SCAN optical spectrum in VASP, 4 runs (102 atoms): 690 to 1,049 s each on 16 vCPUs (AMD EPYC)."]}